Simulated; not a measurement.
{"formula": "HoNiSi2", "space_group": "Cmcm", "property": "surface energy and work function", "of": {"face": "(1 0 0)", "termination": "HoNiSi2, with HoNiSi2 at 1.98 Å beneath it as cut"}, "method": {"name": "r²SCAN on a slab", "program": "our DFT code", "known_error": "In our r²SCAN tests, work functions were 0.2 eV too low on average and up to 0.7 (37 faces of 16 crystals), and five elements' mean surface energies within 21% of measurement; compounds' are untested."}, "notes": ["The slab has no spin, so any moment that Ni would take up at the face is left out.", "The surface stress is rough: in our test on one face of a metal, it went from 0.8 to 1.9 N/m with the mesh and the thickness.", "The cut breaks 24.9 Ho–Si (2.99 to 3.10 Å), 12.4 Ho–Ni (3.02 Å) and 6.2 Ni–Si (2.31 Å) bonds per nm², for the two new faces together.", "The slab is bare and stoichiometric. A learned potential (PET-OMat) chose its cut and starting positions, from which r²SCAN relaxed it. A reconstruction may have been missed, and no other thickness was tried.", "The remaining notes are on the crystal's structure and ground state.", "Ho is calculated as trivalent, with its 4f electrons held in the core, so their moment and levels are left out. Its PAW file is pslibrary's, regenerated with an added f projector that was set by agreement with VASP."], "structure": {"cell": {"a": 3.949, "b": 16.345, "c": 3.938}, "sites": [["Ho", "4c", 0, 0.1062, 0.25], ["Ni", "4c", 0, 0.3228, 0.25], ["Si", "4c", 0, 0.4599, 0.25], ["Si", "4c", 0, 0.7497, 0.25]], "relaxed_in": "r²SCAN", "starting_structure": "a calculated one from the Materials Project", "slab": {"atoms": 48, "thickness_A": 11.8, "surface_cell": {"a": 3.94, "b": 16.34, "gamma": 90.0}}}, "values": {"surface_energy_J_per_m2": 1.7, "work_function_eV": 4.23, "tensile_surface_stress_averaged_over_directions_N_per_m": 1.9, "outer_atoms_move_out_from_slab_middle_A": {"Ho": -0.09, "Ni": -0.03, "Si": 0.11}}, "ground_state": {"method": "r²SCAN", "program": "our DFT code", "energy_above_hull_meV_per_atom": 0, "magnetic_order_without_4f_moments": "none"}, "run_times": {"this_property": ["The learned potential PET-OMat, first guess at the structure, which DFT may not use (8 atoms): 8 s on 4 vCPUs (AMD EPYC).", "The learned potential PET-OMat, screening and relaxations of candidate slabs, 3 runs (at most 112 atoms): from 23 s (1 face) to 2.5 min (14 faces) on 16 vCPUs, summing to 3.4 min.", "Our DFT code, r²SCAN relaxation in a fixed cell, 2 runs (cell with vacuum, 5 steps): 44 s (48 atoms, 30 k-points) and 63 s (40 atoms, 28 k-points) on 16 vCPUs.", "Our DFT code, r²SCAN relaxation in a fixed cell (24 atoms, 50 k-points, cell with vacuum, 5 steps): 66 s on 4 vCPUs (Intel Xeon 6975P-C).", "Our DFT code, r²SCAN single point, 2 runs (cell with vacuum): 81 s (40 atoms, 60 k-points) and 3.1 min (48 atoms, 56 k-points) on 16 vCPUs.", "Our DFT code, r²SCAN single point, 4 runs: from 54 s (8 atoms, 1,848 k-points) to 3.9 min (24 atoms, 98 k-points, cell with vacuum) on 4 vCPUs (Intel Xeon), summing to 8.8 min.", "Together these used 3.2 vCPU-hours.", "These runs were for 3 cuts of its faces together."]}}